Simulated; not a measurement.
{"formula": "CoNiPd2", "space_group": "P4/mmm", "property": "orbital make-up of the electronic states", "method": {"name": "r²SCAN, with Löwdin's projections of the states", "program": "our DFT code", "known_error": "In our tests on 61 crystals, our DFT code and VASP agreed within 0.05 eV on a centre and 1 point on a share nine times in ten, but another choice of orbitals often changes a share by 10 to 60% of itself, and typically moves a centre by 0.1 eV, or by 0.3 for an early metal's d and 0.7 for a metal's p."}, "notes": ["Our DFT code projects the states on free atoms' orbitals, made orthogonal by Löwdin's method, and our own script averages over energy, so counts and shares are approximate.", "A shell's centre is the mean energy of the middle 80% of its filled states, over all its element's atoms, and its marks are the means around their 10% and 90% points. Its count includes its share of the bonds, so a formally empty shell has one too.", "Energies are from the Fermi level, and states are counted down to −12 eV. A shell may have gaps between its marks, so its centre is a mean and needn't be a level. Weight in a distant band can pull a mark far out, and the centre too.", "Densities of states are of both spins, and are converged to about 5%, except beside narrow peaks and in dips. Those at the Fermi level are averaged over about 0.1 eV, so beside a steep edge they take in its tail.", "The rest of the states lies in shells that aren't named, such as most elements' outer s, or in no orbital, as between the atoms. Most metals' empty p shells aren't projected on, so their neighbours' counts and shares take in part of that weight.", "The remaining notes are on the crystal's structure and ground state.", "r²SCAN puts the magnetic metals Cr, Fe and Co too low in energy beside many of their compounds, so one that has been made can seem unstable, most of all where that element is among its competing phases.", "r²SCAN can give a metal moments that are too large, or that the real one lacks, and can choose the wrong order."], "values": {"filled_shells": {"Co 3d": {"electrons_per_atom": 7.6, "centre_eV": -2.92, "lower_mark_eV": -5.0, "upper_mark_eV": -0.7}, "Ni 3d": {"electrons_per_atom": 8.8, "centre_eV": -1.8, "lower_mark_eV": -4.0, "upper_mark_eV": -0.6}, "Pd 4d": {"electrons_per_atom": 9.3, "centre_eV": -3.33, "lower_mark_eV": -5.2, "upper_mark_eV": -1.1}}, "states_at_the_fermi_level_per_eV_per_atom": 0.95, "mean_states_per_eV_per_atom_in_ranges_from_the_fermi_level": {"−1.5 to 0 eV": 1.6, "−0.3 to 0 eV": 0.96, "0 to 0.3 eV": 0.89, "0 to 1.5 eV": 0.74}, "shares_at_the_fermi_level_percent": {"Ni 3d": 31, "Pd 4d": 30, "Co 3d": 28, "the rest": 11}, "states_at_the_fermi_level_per_eV_per_atom_of_its_element": {"Co 3d": 1.07, "Ni 3d": 1.18, "Pd 4d": 0.57}}, "structure": {"cell": {"a": 3.932, "c": 3.403}, "sites": [["Co", "1a", 0, 0, 0], ["Ni", "1c", 0.5, 0.5, 0], ["Pd", "2e", 0, 0.5, 0.5]], "relaxed_in": "r²SCAN", "starting_structure": "a calculated one from the Alexandria database"}, "ground_state": {"method": "r²SCAN", "program": "our DFT code", "energy_above_hull_meV_per_atom": 55, "magnetic_order": "ferromagnetic"}, "notes_on_the_results": {"notes": ["Within 1.5 eV of the Fermi level the density of states, per eV and atom and averaged over about 0.1 eV, is highest (2.24) at −1.05 eV. Within 1.5 eV of the Fermi level it is lowest (0.37) at the upper end of that range."]}, "run_times": {"this_property": ["Our DFT code, r²SCAN single point with density of states (4 atoms, 810 k-points, 5,491-point k-mesh for the density of states, spin-polarised): 37 s on 4 vCPUs (AMD EPYC)."]}}